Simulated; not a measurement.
{"formula": "Y2Mn2O7", "space_group": "Fd-3m", "property": "Raman spectrum", "method": {"name": "harmonic modes at Γ, from force constants by displacements in r²SCAN+U, and Raman tensors by perturbation theory in PBEsol, with Placzek's formula for a powder's areas at 532 nm and 300 K, off resonance", "program": "The DFT code, with our own scripts for the modes, their symmetries and their areas", "known_error": "In our tests on 11 magnets with a gap, ten of them with a U, half of 62 measured Raman lines were met within 1.2%, and nine in ten within 3.8%."}, "notes": ["Strongest means of largest area. Widths aren't calculated, and a narrow line may stand taller.", "At third order the DFT code takes a magnet only in a GGA without a U, whose gap is usually far too narrow, and the response may then be several times too large. So the lines' areas, the permittivity and any longitudinal frequency are unsettled, and nothing that rests on them counts as a value.", "Only a few kinds of bond are examined in naming a mode's motion, so it may also stretch others.", "Scattering by magnons is left out.", "The remaining notes are on the crystal's structure and ground state.", "In our tests on oxides, the gap in r²SCAN with a U missed measured ones by 0.5 eV on average, and was about as often too wide as too narrow.", "r²SCAN+U can choose the wrong magnetic order, or give one to a crystal that really has none."], "caution": "Some of these results are doubtful; see the notes after them.", "structure": {"origin_choice": 2, "cell": {"a": 9.915}, "sites": [["Y", "16c", 0, 0, 0], ["Mn", "16d", 0.5, 0.5, 0.5], ["O", "8a", 0.125, 0.125, 0.125], ["O", "48f", 0.4218, 0.125, 0.125]], "relaxed_in": "r²SCAN+U (U = 1.7 eV on Mn)", "starting_structure": "a measured one from the Crystallography Open Database"}, "values": {"lines_allowed_by_symmetry": 6, "strongest_line_cm-1": null, "strongest_line_percent_of_area": null, "strongest_line_efficiency_1e-9_per_cm_per_sr": null, "total_efficiency_1e-9_per_cm_per_sr": null, "lines": [{"frequency_cm-1": 340, "symmetry": "T2g", "area_percent_of_strongest": null, "kinetic_energy_and_motion": "O 100%"}, {"frequency_cm-1": 383, "symmetry": "Eg", "area_percent_of_strongest": null, "kinetic_energy_and_motion": "O 100%"}, {"frequency_cm-1": 459, "symmetry": "T2g", "area_percent_of_strongest": null, "kinetic_energy_and_motion": "O 100%"}, {"frequency_cm-1": 517, "symmetry": "A1g", "area_percent_of_strongest": null, "kinetic_energy_and_motion": "O 100%"}, {"frequency_cm-1": 602, "symmetry": "T2g", "area_percent_of_strongest": null, "kinetic_energy_and_motion": "O 100%"}, {"frequency_cm-1": 701, "symmetry": "T2g", "area_percent_of_strongest": null, "kinetic_energy_and_motion": "O 100%; stretches Mn–O"}], "optical_modes_by_where_symmetry_allows_them": {"Raman": "A1g + Eg + 4T2g", "infrared": "7T1u", "neither Raman nor infrared": "3A2u + 3Eu + 2T1g + 4T2u"}, "mean_electronic_permittivity_in_PBEsol": null}, "measured": ["The measured highest Raman-active phonon that isn't an LO mode is 591 cm⁻¹, by Raman scattering, on a powder (Karoblis et al., Inorganic Chemistry, 2023).", "A measured frequency includes anharmonicity, which a harmonic one leaves out, and a mode that the measurement doesn't see can lie higher."], "ground_state": {"method": "r²SCAN+U", "program": "dft", "energy_above_hull_meV_per_atom": 0, "magnetic_order": "ferromagnetic"}, "notes_on_the_results": {"notes": ["By the unsettled areas, the line of largest area, at 340 cm⁻¹ and of symmetry T2g, has an efficiency of 1026 × 10⁻⁹ per cm and steradian, and 52% of the area of all the lines. Together, they have 1957 × 10⁻⁹ per cm and steradian.", "For the three strongest lines by the unsettled areas, the sites with at least 15% of the kinetic energy are: O2 (100%) in the T2g line at 340 cm⁻¹; O2 (100%) in the A1g line at 517 cm⁻¹; O2 (100%) in the Eg line at 383 cm⁻¹. An element's sites are numbered in the structure's order.", "With a least direct gap of only 1.49 eV in PBEsol, the Raman strengths are rough, and in our test a gap of 1.2 eV gave ZnO the wrong strongest line. They grow fast as a gap narrows, so any error in the gap shows in them, and a laser of 2.33 eV that is near the real gap, or above it, gives other strengths, by resonance.", "A separate calculation of its harmonic spectrum, by frozen waves, found no imaginary mode at its own wavevectors."]}, "run_times": {"this_property": ["r²SCAN+U finite-difference Γ-point phonons with their ground state (22 atoms, 4×4×4 k-mesh, spin-polarised): 81 s on 16 vCPUs (Intel Xeon).", "PBEsol single point, 3 runs (22 atoms, spin-polarised): from 12 s (4×4×4 k-mesh) to 20 s (6×6×6 k-mesh) on 4 vCPUs (Intel Xeon), summing to 46 s.", "PBEsol DFPT Raman tensors and χ⁽²⁾ with their ground state (22 atoms, 4×4×4 k-mesh, 6×6×6 k-mesh for the field's response in a reduced basis, spin-polarised): 24 min on 16 vCPUs (Intel Xeon).", "PBEsol single point with band energies (22 atoms, 6×6×6 k-mesh, bands at 20 k-points, spin-polarised): 10 s on 16 vCPUs (Intel Xeon).", "PBEsol single point with band energies (22 atoms, 6×6×6 k-mesh, bands at 11 k-points, spin-polarised): 23 s on 4 vCPUs (Intel Xeon).", "Together these used 6.8 vCPU-hours."]}}